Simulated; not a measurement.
{"formula": "PbTiO3", "space_group": "P4mm", "property": "relaxed structure and ground state", "method": {"name": "PBEsol", "program": "VASP 6.6.1", "in_general": "The crystal is relaxed with density functional theory in VASP, a plane-wave PAW code, using PBEsol, a GGA functional, with spin. DFT starts from a learned potential's guess (PET-MAD or PET-OMat) where that lies near the starting structure, and from the starting structure too where the guess goes far. A few collinear magnetic orders are tried wherever a moment survives, and the relaxation keeps the starting symmetry unless such an order lowers it. All this is at 0 K, for perfectly ordered crystals, without zero-point energy, spin–orbit coupling, a Hubbard U or long-range dispersion forces. VASP gives the energies, forces and stresses, and our own optimiser moves the atoms and the cell, with the stress corrected for the finite cutoff.", "caveats": ["Spin–orbit coupling, which is left out, may narrow this gap. In our tests on 186 insulators with lead, pooled over methods from PBE and r²SCAN to hybrids and G₀W₀, it took 0.3 eV off the gap in the median, and up to 1.4."]}, "values": {"volume_Å3_per_atom": 12.72, "density_g_per_cm3": 7.91, "formation_energy_eV_per_atom": -2.384, "band_gap_eV": 1.71, "least_direct_gap_eV": 2.39, "magnetic_order": "none"}, "structure": {"cell": {"a": 3.858, "c": 4.273}, "sites": [["Pb", "1a", 0, 0, 0], ["Ti", "1b", 0.5, 0.5, 0.4599], ["O", "1b", 0.5, 0.5, 0.8716], ["O", "2c", 0.5, 0, 0.3705]], "relaxed_in": "PBEsol", "starting_structure": "a measured one from the Crystallography Open Database", "before_relaxation": {"space_group": "P4mm", "cell": {"a": 3.899, "c": 4.15}, "sites": [["Pb", "1a", 0, 0, 0], ["Ti", "1b", 0.5, 0.5, 0.4618], ["O", "1b", 0.5, 0.5, 0.887], ["O", "2c", 0.5, 0, 0.385]]}}, "measured": ["Measured at 298 K: a = 3.899 Å and c = 4.150 Å (Yoshiasa et al., Acta Crystallographica B, 2016; COD 2107521). The relaxed volume is 0.8% larger. In the measured cell, the relaxed fractional coordinates put every atom within 0.04 Å of its measured place."], "notes_on_the_results": {"notes": ["Relaxed PbTiO₃: space group P4mm, 5 atoms in the primitive cell, 12.72 Å³ per atom, 7.91 g/cm³", "Neighbours: Pb has 8 O (4 at 2.50 and 4 at 2.78 Å) [4 more O at 3.31 Å]. Ti has 6 O (1 at 1.76, 4 at 1.97 and 1 at 2.51 Å) [TiO₆ octahedron, uneven bonds, angles 79 to 101°]. O1 has 2 Ti at 1.76 and 2.51 Å (180° apart) and 4 Pb at 2.78 Å. O2 has 2 Ti at 1.97 Å (158° apart) and 2 Pb at 2.50 Å. The shortest Pb–Ti distance is 3.36 Å, Pb–Pb 3.86 Å and Ti–Ti 3.86 Å.", "Formation energy: −2.384 eV per atom, from fcc Pb (space group Fm-3m), ω-Ti (space group P6/mmm; PBEsol puts this form 14 meV per atom lower than hcp Ti) and O₂ molecules.", "Magnetism: no moments survive from a start with parallel spins.", "Band gap (PBEsol): 1.71 eV, indirect, from X to Z. The least direct gap is 2.39 eV, at Z. Spin–orbit coupling, which is left out, may narrow this gap. In our tests on 186 insulators with lead, pooled over methods from PBE and r²SCAN to hybrids and G₀W₀, it took 0.3 eV off the gap in the median, and up to 1.4."]}, "run_times": {"this_calculation": ["VASP, PBEsol single point, 2 runs (5 atoms): 15 s (5×5×5 k-mesh, spin-polarised, light settings) and 15 s (320 k-points) on 16 vCPUs.", "The learned potential PET-OMat, finite-difference Hessian to precondition DFT's relaxation (5 atoms): 8 s on 4 vCPUs (AMD EPYC).", "VASP, PBEsol relaxation (5 atoms, 5×5×5 k-mesh, 4 steps): 34 s on 16 vCPUs (Intel Xeon).", "VASP, PBEsol single point with band energies (5 atoms, 150 k-points, bands at 99 k-points): 25 s on 16 vCPUs (AMD EPYC).", "Together these used 24 vCPU-minutes."]}}